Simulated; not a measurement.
{"formula": "Sc2VC3", "space_group": "Pbam", "property": "relaxed structure and formation energy", "method": {"name": "r²SCAN", "program": "dft", "known_error": "On alloys and other crystals with few anions or none in our tests, it missed measured formation enthalpies by 0.05 eV per atom and volumes by 1.5% on average. Its competing phases and elements may have used any of our builds. Put on one zero, their energies agreed within 0.13 meV per atom in nine of ten, but about one magnetic run in fifty ended in another state."}, "notes": ["A learned potential took the relaxation's first steps, and DFT finished it. No distortion of lower symmetry was looked for, except any that an order of spins or orbitals brings, so the crystal may be unstable against one.", "The hull is built from a list of measured and predicted phases of these elements, in the same method. Most of those were relaxed by a learned potential and then loosely by DFT, which in a few left the potential's cell as it was.", "In our tests the cohesive energies of 22 transition metals missed by 0.4 eV per atom on average, and a compound carries its elements' errors in proportion.", "The states at the Fermi level are averaged over about 0.1 eV.", "A label such as Sc1 counts that element's sites, in the structure's order.", "The formation energy is relative to hcp Sc (ferromagnetic in r²SCAN, unlike the real metal; the moments lower that metal by about 40 meV per Sc atom), bcc V and graphite.", "Our list of phases has no other structure of this formula, so none was compared."], "values": {"formation_energy_eV_per_atom": -0.629, "energy_above_hull_meV_per_atom": 3, "cohesive_energy_eV_per_atom": 6.56, "band_gap_eV": 0.0, "states_at_fermi_level_per_eV_per_atom": 0.4, "unenhanced_sommerfeld_coefficient_mJ_per_K2_per_mol_of_atoms": 0.95, "density_g_per_cm3": 4.29, "volume_Å3_per_atom": 11.4, "magnetic_order": "none", "dimensions_of_bonding": 3, "is_polar": false, "nearest_neighbours_Å": {"C–C": 1.51, "V–C": 2.01, "Sc–C": 2.24}, "neighbours": {"Sc1": "6 C (2 at 2.27 and 4 at 2.48 Å), 4 V at 2.98 Å and 8 Sc (2 at 3.29, 4 at 3.34 and 2 at 3.43 Å) [ScC₆ octahedron, angles 83 to 97°]", "Sc2": "6 C (4 at 2.34 and 2 at 2.67 Å), 2 V at 2.83 Å and 10 Sc (4 at 3.21, 2 at 3.29 and 4 at 3.34 Å) [ScC₆ octahedron, uneven bonds]", "Sc3": "7 C at 2.24 to 2.53 Å, 4 V (2 at 2.85 and 2 at 3.03 Å) and 7 Sc at 3.21 to 3.44 Å", "V": "5 C (2 at 2.01, 2 at 2.03 and 1 at 2.11 Å), 7 Sc at 2.83 to 3.03 Å and 2 V at 3.29 Å", "C1": "2 V at 2.01 Å (110° apart) and 4 Sc (1 at 2.24, 1 at 2.27 and 2 at 2.34 Å)", "C2": "1 C at 1.51 Å, 2 V at 2.03 and 2.11 Å and 4 Sc (2 at 2.30 and 2 at 2.53 Å)", "C3": "1 C at 1.51 Å, 1 V at 2.03 Å (C–C–V 68°) and 5 Sc (2 at 2.35, 2 at 2.48 and 1 at 2.67 Å)"}, "lowest_mixture_of_other_formulas": [{"formula": "ScVC2", "space_group": "P6_3/mmc", "share_of_atoms": 0.667, "formation_energy_eV_per_atom": -0.65, "structure_is_by_analogy": true}, {"formula": "Sc15C19", "space_group": "P4/mnc", "share_of_atoms": 0.183, "formation_energy_eV_per_atom": -0.563, "structure_is_from": "the Materials Project"}, {"formula": "Sc4C3", "space_group": "I-43d", "share_of_atoms": 0.15, "formation_energy_eV_per_atom": -0.641, "structure_is_from": "the Materials Project"}], "energy_above_that_mixture_meV_per_atom": 3}, "structure": {"cell": {"a": 5.816, "b": 14.299, "c": 3.29}, "sites": [["Sc", "2a", 0, 0, 0], ["Sc", "2d", 0, 0.5, 0.5], ["Sc", "4g", 0.1261, 0.3144, 0], ["V", "4h", 0.1958, 0.1541, 0.5], ["C", "4g", 0.18, 0.5905, 0], ["C", "4h", 0.1108, 0.7787, 0.5], ["C", "4h", 0.1398, 0.8837, 0.5]], "relaxed_in": "r²SCAN", "before_relaxation": {"source": "a guess, made by putting other elements into another crystal's structure, and relaxing or resizing it with learned potentials", "space_group": "Pbam", "cell": {"a": 5.839, "b": 14.309, "c": 3.305}, "sites": [["Sc", "2a", 0, 0, 0], ["Sc", "2d", 0, 0.5, 0.5], ["Sc", "4g", 0.1292, 0.3151, 0], ["V", "4h", 0.2015, 0.1546, 0.5], ["C", "4g", 0.1788, 0.589, 0], ["C", "4h", 0.1065, 0.7782, 0.5], ["C", "4h", 0.1366, 0.8828, 0.5]]}}, "notes_on_the_results": {"notes": ["Through its 6 C, Sc1 shares edges with 8 Sc and 4 V, and corners with 6 Sc (Sc–C–Sc 159 to 177°). Through its 6 C, Sc2 shares edges with 10 Sc and 2 V, and corners with 6 V. Through its 7 C, Sc3 shares faces with 2 Sc, edges with 5 Sc and 6 V, and corners with 7 Sc. Through its 5 C, V shares edges with 9 Sc, and corners with 3 Sc and 4 V (V–C–V 110 to 151°).", "The relaxed crystal is itself among the listed phases, one built by analogy with a form of Sc₂CrC₃.", "No lower state came from starting with parallel or opposed spins."]}, "run_times": {"relaxation_and_ground_state": ["The learned potential PET-OMat, first guess at the structure, which DFT may not use (24 atoms): 9 s on 4 vCPUs (AMD EPYC).", "r²SCAN single point (24 atoms, 36 k-points, spin-polarised): 31 s on 4 vCPUs (AMD EPYC).", "r²SCAN single point, 10 runs: from 8 s (24 atoms, 160 k-points, light settings) to 28 s (48 atoms, 80 k-points, spin-polarised, light settings) on 16 vCPUs (AMD EPYC), summing to 2.9 min.", "r²SCAN relaxation (24 atoms, 140 k-points, 6 steps): 17 s on 16 vCPUs (AMD EPYC).", "r²SCAN single point with band energies (24 atoms, 160 k-points, bands at 174 k-points): 23 s on 16 vCPUs (AMD EPYC).", "Together these used 60 vCPU-minutes."]}}